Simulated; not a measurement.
{"formula": "NiPd4AlAs", "space_group": "P4/mmm", "property": "band gap", "method": {"name": "HSE06, without phonons or spin–orbit coupling", "program": "dft", "known_error": "In our tests HSE06 closed several narrow gaps, of up to 0.3 eV, and an optical one of 0.75 eV. A zero can also be false where the real crystal has a lower symmetry."}, "structure": {"cell": {"a": 3.934, "c": 6.65}, "sites": [["Ni", "1a", 0, 0, 0], ["Pd", "4i", 0, 0.5, 0.2618], ["Al", "1c", 0.5, 0.5, 0], ["As", "1b", 0, 0, 0.5]], "relaxed_in": "r²SCAN", "starting_structure": "a calculated one from the Open Quantum Materials Database"}, "values": {"band_gap_eV": 0.0}, "ground_state": {"method": "r²SCAN", "program": "dft", "energy_above_hull_meV_per_atom": 35, "band_gap_eV": 0.0, "magnetic_order": "none"}, "run_times": {"this_property": ["HSE06 single point with band energies (7 atoms, 144 k-points, bands at 4 k-points): 20 s on 16 vCPUs (AMD EPYC)."]}}